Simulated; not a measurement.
{"formula": "MgB4O5(OH)4·7H2O", "space_group": "P-1", "property": "electric field gradients and quadrupole couplings", "method": {"name": "r²SCAN+rVV10", "program": "dft", "known_error": "In our tests on 74 crystals, 83 quadrupole couplings of various elements lay typically 10% from the measured ones, and within 25% four times in five, though small ones can be far off."}, "notes": ["The gradients are for atoms at rest. Vzz is the tensor's principal value of largest size. A coupling is the size of eQVzz/h, for the isotope's tabulated quadrupole moment Q (Stone, IAEA, INDC(NDS)-0833, 2021). A site's number counts its element's sites in the structure's order.", "Our tests had no ²H. Where water or a CH₃, NH₃ or NH₄ group turns, a measured coupling is an average, and can be far smaller.", "The remaining notes are on the crystal's structure and ground state.", "In a crystal of molecules, the gap in r²SCAN+rVV10 was typically 35 to 45% narrower than by G₀W₀ in our tests."], "caution": "Some of these results are doubtful; see the notes after them.", "structure": {"cell": {"a": 7.763, "b": 8.707, "c": 10.455, "alpha": 97.16, "beta": 103.54, "gamma": 108.29}, "sites": [["Mg", "2i", 0.1295, 0.3236, 0.2275], ["H", "2i", 0.0166, 0.1283, 0.3926], ["H", "2i", 0.0541, 0.459, 0.7479], ["H", "2i", 0.0648, 0.7965, 0.3791], ["H", "2i", 0.1088, 0.844, 0.1966], ["H", "2i", 0.1189, 0.8975, 0.9853], ["H", "2i", 0.1421, 1.0033, 0.8744], ["H", "2i", 0.1825, 0.3315, 0.9806], ["H", "2i", 0.1957, 0.2756, 0.492], ["H", "2i", 0.2015, 0.6287, 0.8362], ["H", "2i", 0.214, 0.5051, 0.0643], ["H", "2i", 0.2363, 0.6469, 0.6042], ["H", "2i", 0.2816, 0.8268, 0.1543], ["H", "2i", 0.2965, 0.0987, 0.2041], ["H", "2i", 0.3265, 0.5105, 0.6301], ["H", "2i", 0.3387, 0.5741, 0.427], ["H", "2i", 0.3664, 0.8716, 0.4695], ["H", "2i", 0.4533, 0.2679, 0.2996], ["H", "2i", 0.4686, 0.2677, 0.1098], ["B", "2i", 0.2033, 0.223, 0.7239], ["B", "2i", 0.3088, 0.0354, 0.5889], ["B", "2i", 0.4744, 0.2769, 0.9215], ["B", "2i", 0.4816, 0.6792, 0.3022], ["O", "2i", 0.0264, 0.25, 0.711], ["O", "2i", 0.0747, 0.8951, 0.8883], ["O", "2i", 0.0803, 0.5792, 0.7655], ["O", "2i", 0.1135, 0.2364, 0.3997], ["O", "2i", 0.1354, 0.3878, 0.0438], ["O", "2i", 0.1728, 0.0571, 0.6445], ["O", "2i", 0.204, 0.8967, 0.1514], ["O", "2i", 0.2664, 0.8829, 0.5099], ["O", "2i", 0.2815, 0.2277, 0.8704], ["O", "2i", 0.3389, 0.3477, 0.6806], ["O", "2i", 0.337, 0.5491, 0.332], ["O", "2i", 0.3418, 0.2216, 0.2184], ["O", "2i", 0.337, 0.6101, 0.5898], ["O", "2i", 0.4078, 0.6896, 0.1587], ["O", "2i", 0.4415, 0.7048, 0.9445], ["O", "2i", 0.4802, 0.1583, 0.6097]], "relaxed_in": "r²SCAN+rVV10", "starting_structure": "a calculated one from the Materials Project"}, "values": {"sites": {"Mg": {"Vzz_1e21_V_per_m2": -0.191, "asymmetry": 0.17, "isotope": "25Mg", "quadrupole_coupling_size_MHz": 0.917, "highest_NQR_line_MHz": 0.274}, "H1": {"Vzz_1e21_V_per_m2": 3.2, "asymmetry": 0.15, "isotope": "2H", "quadrupole_coupling_size_MHz": 0.221, "highest_NQR_line_MHz": 0.174}, "H2": {"Vzz_1e21_V_per_m2": 3.18, "asymmetry": 0.14, "isotope": "2H", "quadrupole_coupling_size_MHz": 0.22, "highest_NQR_line_MHz": 0.173}, "H3": {"Vzz_1e21_V_per_m2": 3.29, "asymmetry": 0.09, "isotope": "2H", "quadrupole_coupling_size_MHz": 0.228, "highest_NQR_line_MHz": 0.176}, "H4": {"Vzz_1e21_V_per_m2": 2.97, "asymmetry": 0.13, "isotope": "2H", "quadrupole_coupling_size_MHz": 0.205, "highest_NQR_line_MHz": 0.16}, "H5": {"Vzz_1e21_V_per_m2": 3.09, "asymmetry": 0.16, "isotope": "2H", "quadrupole_coupling_size_MHz": 0.213, "highest_NQR_line_MHz": 0.168}, "H6": {"Vzz_1e21_V_per_m2": 3.84, "asymmetry": 0.12, "isotope": "2H", "quadrupole_coupling_size_MHz": 0.265, "highest_NQR_line_MHz": 0.207}, "H7": {"Vzz_1e21_V_per_m2": 3.52, "asymmetry": 0.12, "isotope": "2H", "quadrupole_coupling_size_MHz": 0.243, "highest_NQR_line_MHz": 0.19}, "H8": {"Vzz_1e21_V_per_m2": 3.7, "asymmetry": 0.14, "isotope": "2H", "quadrupole_coupling_size_MHz": 0.256, "highest_NQR_line_MHz": 0.2}, "H9": {"Vzz_1e21_V_per_m2": 3.49, "asymmetry": 0.11, "isotope": "2H", "quadrupole_coupling_size_MHz": 0.241, "highest_NQR_line_MHz": 0.188}, "H10": {"Vzz_1e21_V_per_m2": 3.57, "asymmetry": 0.14, "isotope": "2H", "quadrupole_coupling_size_MHz": 0.247, "highest_NQR_line_MHz": 0.194}, "H11": {"Vzz_1e21_V_per_m2": 4.13, "asymmetry": 0.06, "isotope": "2H", "quadrupole_coupling_size_MHz": 0.285, "highest_NQR_line_MHz": 0.218}, "H12": {"Vzz_1e21_V_per_m2": 3.42, "asymmetry": 0.13, "isotope": "2H", "quadrupole_coupling_size_MHz": 0.236, "highest_NQR_line_MHz": 0.185}, "H13": {"Vzz_1e21_V_per_m2": 2.82, "asymmetry": 0.1, "isotope": "2H", "quadrupole_coupling_size_MHz": 0.195, "highest_NQR_line_MHz": 0.151}, "H14": {"Vzz_1e21_V_per_m2": 2.66, "asymmetry": 0.13, "isotope": "2H", "quadrupole_coupling_size_MHz": 0.184, "highest_NQR_line_MHz": 0.144}, "H15": {"Vzz_1e21_V_per_m2": 3.12, "asymmetry": 0.12, "isotope": "2H", "quadrupole_coupling_size_MHz": 0.216, "highest_NQR_line_MHz": 0.169}, "H16": {"Vzz_1e21_V_per_m2": 2.93, "asymmetry": 0.1, "isotope": "2H", "quadrupole_coupling_size_MHz": 0.202, "highest_NQR_line_MHz": 0.157}, "H17": {"Vzz_1e21_V_per_m2": 2.97, "asymmetry": 0.11, "isotope": "2H", "quadrupole_coupling_size_MHz": 0.205, "highest_NQR_line_MHz": 0.159}, "H18": {"Vzz_1e21_V_per_m2": 2.98, "asymmetry": 0.1, "isotope": "2H", "quadrupole_coupling_size_MHz": 0.206, "highest_NQR_line_MHz": 0.159}, "B1": {"Vzz_1e21_V_per_m2": -0.47, "asymmetry": 0.6, "Vzz_axis": "at 26° to its shortest bond (to O)", "isotope": "11B", "quadrupole_coupling_size_MHz": 0.463, "highest_NQR_line_MHz": 0.245}, "B2": {"Vzz_1e21_V_per_m2": 2.49, "asymmetry": 0.07, "Vzz_axis": "at 90° to its shortest bond (to O)", "isotope": "11B", "quadrupole_coupling_size_MHz": 2.44, "highest_NQR_line_MHz": 1.22}, "B3": {"Vzz_1e21_V_per_m2": 2.54, "asymmetry": 0.09, "Vzz_axis": "at 90° to its shortest bond (to O)", "isotope": "11B", "quadrupole_coupling_size_MHz": 2.49, "highest_NQR_line_MHz": 1.25}, "B4": {"Vzz_1e21_V_per_m2": -0.5, "asymmetry": 0.62, "Vzz_axis": "at 27° to its shortest bond (to O)", "isotope": "11B", "quadrupole_coupling_size_MHz": 0.486, "highest_NQR_line_MHz": 0.258}, "O1": {"Vzz_1e21_V_per_m2": 10.3, "asymmetry": 0.78, "isotope": "17O", "quadrupole_coupling_size_MHz": 6.38, "highest_NQR_line_MHz": 1.75}, "O2": {"Vzz_1e21_V_per_m2": -14.2, "asymmetry": 0.73, "isotope": "17O", "quadrupole_coupling_size_MHz": 8.81, "highest_NQR_line_MHz": 2.43}, "O3": {"Vzz_1e21_V_per_m2": -13.2, "asymmetry": 0.77, "isotope": "17O", "quadrupole_coupling_size_MHz": 8.18, "highest_NQR_line_MHz": 2.25}, "O4": {"Vzz_1e21_V_per_m2": -14.4, "asymmetry": 0.76, "isotope": "17O", "quadrupole_coupling_size_MHz": 8.93, "highest_NQR_line_MHz": 2.46}, "O5": {"Vzz_1e21_V_per_m2": -13.6, "asymmetry": 0.8, "isotope": "17O", "quadrupole_coupling_size_MHz": 8.45, "highest_NQR_line_MHz": 2.31}, "O6": {"Vzz_1e21_V_per_m2": 7.89, "asymmetry": 0.26, "isotope": "17O", "quadrupole_coupling_size_MHz": 4.88, "highest_NQR_line_MHz": 1.45}, "O7": {"Vzz_1e21_V_per_m2": -12.1, "asymmetry": 0.79, "isotope": "17O", "quadrupole_coupling_size_MHz": 7.51, "highest_NQR_line_MHz": 2.06}, "O8": {"Vzz_1e21_V_per_m2": 9.69, "asymmetry": 0.41, "isotope": "17O", "quadrupole_coupling_size_MHz": 6.0, "highest_NQR_line_MHz": 1.74}, "O9": {"Vzz_1e21_V_per_m2": 7.28, "asymmetry": 0.17, "isotope": "17O", "quadrupole_coupling_size_MHz": 4.51, "highest_NQR_line_MHz": 1.34}, "O10": {"Vzz_1e21_V_per_m2": -8.33, "asymmetry": 0.77, "isotope": "17O", "quadrupole_coupling_size_MHz": 5.16, "highest_NQR_line_MHz": 1.42}, "O11": {"Vzz_1e21_V_per_m2": -11.1, "asymmetry": 0.91, "isotope": "17O", "quadrupole_coupling_size_MHz": 6.86, "highest_NQR_line_MHz": 1.84}, "O12": {"Vzz_1e21_V_per_m2": -10.8, "asymmetry": 0.89, "isotope": "17O", "quadrupole_coupling_size_MHz": 6.68, "highest_NQR_line_MHz": 1.8}, "O13": {"Vzz_1e21_V_per_m2": -11.8, "asymmetry": 0.98, "isotope": "17O", "quadrupole_coupling_size_MHz": 7.29, "highest_NQR_line_MHz": 1.93}, "O14": {"Vzz_1e21_V_per_m2": 7.59, "asymmetry": 0.22, "isotope": "17O", "quadrupole_coupling_size_MHz": 4.7, "highest_NQR_line_MHz": 1.4}, "O15": {"Vzz_1e21_V_per_m2": 9.46, "asymmetry": 0.42, "isotope": "17O", "quadrupole_coupling_size_MHz": 5.85, "highest_NQR_line_MHz": 1.7}, "O16": {"Vzz_1e21_V_per_m2": 7.75, "asymmetry": 0.4, "isotope": "17O", "quadrupole_coupling_size_MHz": 4.8, "highest_NQR_line_MHz": 1.4}}}, "ground_state": {"method": "r²SCAN+rVV10", "program": "dft", "energy_above_hull_meV_per_atom": 2, "magnetic_order": "none"}, "notes_on_the_results": {"notes": ["By Löwdin's projections, B2's p orbital along the axis of Vzz holds 0.53 electrons, and the two across it 0.61 each on average; B3's p orbital along the axis of Vzz holds 0.53 electrons, and the two across it 0.61 each on average; B4's p orbital along the axis of Vzz holds 0.58 electrons, and the two across it 0.57 each on average. These counts move charge from anions to cations, so they compare only between sites with like neighbours, and to about 0.03 electron. In our tests an imbalance of under 0.2 electron followed the gradient poorly.", "Where the asymmetry is near 1, Vzz's sign and axis say little."]}, "run_times": {"this_property": ["r²SCAN+rVV10 single point with electric field gradients (78 atoms, 75 k-points): 59 s on 16 vCPUs (Intel Xeon).", "r²SCAN+rVV10 single point (78 atoms, 75 k-points): 32 s on 16 vCPUs (AMD EPYC).", "Together these used 24 vCPU-minutes."]}}